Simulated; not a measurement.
{"fragment": "HCO", "formula": "CHO", "covered_by": "CO*, 12 in the cell, or 8.9 a nm²", "face": "Ru(10-15)", "about": "Part of a network of reactions for the thermal atomic layer deposition of Ru on itself. The slab was cut from the crystal at rev-vdW-DF2's lattice (a = 2.711, c = 4.276 Å), and is 7.2 Å thick, with its lowest 50% of atoms held. It has narrow (0001) terraces, between steps of both close-packed sorts. In rev-vdW-DF2's tests of this slab with Cl, CO and an adatom, a finer k-mesh than the energies' moved an energy of adsorption by up to 0.01 eV (0.6%), a wider cell (where the site was the same) by 0.01 eV (0.6%), and more held layers by 0.13 eV (7.0%), where the percentages are of those energies' mean size.", "method": "Plane-wave PAW DFT in our DFT code. rev-vdW-DF2 made the structures and vibrations, from starts that learned potentials proposed, and r²SCAN+rVV10, optB88-vdW and RPBE are single points on those structures. optB88-vdW is close kin to rev-vdW-DF2, so their agreement shows little. RPBE has no dispersion, so it binds large fragments too weakly, to the slab and to each other. A star marks what is adsorbed. Energies are electronic, with no zero-point energy unless they say so. PET-MAD ran with D3 dispersion. The slab is Ru80, with its lowest 40 atoms held, in a cell of 1.35 nm² by 22.5 Å, with a dipole correction. Its k-mesh is 2×2 shifted for structures and 3×3 for energies, which are extrapolated from a Gaussian smearing of 0.2 eV. Each energy had a search for lower electronic states. rev-vdW-DF2's also tested for a magnet, and the other methods have spin only where it found one. In a bond or a structure the slab's atoms are marked (s) and the layer's (l), and z is from the slab's highest atom under the layer alone. Atoms count as bonded within 1.22 times the sum of their covalent radii plus 0.1 Å, and hollows of different stacking aren't told apart. Wavenumbers are with the slab held still, so by the reduced mass the stretch of a bond to one of its atoms is too low, by up to about half where that atom is much the lighter. The layer is held still too, so the stretch of a heavy atom's bond to one of its light atoms can be several times too low. The layer's copies are spectators, and whatever the equation names is added to them. Every structure has that same count, which stay whole on the slab but are arranged anew, and its energy is taken against the layer alone, as its own search arranged it, which needn't be the lowest way. What is added can squeeze the spectators into the rest of a small cell, which can cost more than on a wide face at this coverage. Only a metal atom that is added, bare or in a complex, may bond to spectators, and not if one of its ligands is their like. Any other bond to one counts as another species, and so as another step. Whether such a layer would form, or last at a process's temperature, isn't tested here.", "the_layer_alone_in_rev-vdW-DF2": {"copies_by_their_bonds": {"C to 2 Ru": 8, "C to 1 Ru": 4}}, "known_errors": ["Against 9 binding energies of H, O and small molecules on Ru, Rh and Ir, derived from measurements, the mean absolute error was 0.33 eV (29% of the mean size) in rev-vdW-DF2, 0.49 (43%) in r²SCAN+rVV10, 0.33 (29%) in optB88-vdW and 0.29 (25%) in RPBE. In rev-vdW-DF2, all of them were too strong. RPBE's error is mostly that of NH₃ and two alkanes, which it binds too weakly or not at all. In rev-vdW-DF2, 7 differences between them of over 0.2 eV (0.61 on average) were 25% off, and 100% had the right sign. So rev-vdW-DF2 missed our pass mark (0.2 eV and 25%, with differences under 50% off and 85% right in sign). Trends between faces are barely tested. No measured case had a halogen, a precursor or a large ligand, or was on Mo or a compound.", "That check is of clean faces. Among spectators only two values were checked, water's binding among O on Ru and CO's barrier to burning among O on Rh (with 0.44 of a layer, against the measured 0.5), and the mean absolute error was 0.18 eV (20% of the mean size) in rev-vdW-DF2, 0.33 (37%) in r²SCAN+rVV10, 0.18 (21%) in optB88-vdW and 0.27 (30%) in RPBE. These are too few for a pass.", "A lower arrangement may exist. A fragment that is no step's reactant has seldom had such a start.", "Of 161 random states and tops on covered faces, a search twice as long from another seed found one lower by over 0.1 eV for 29 (18%), by 1.12 eV at most, and only a higher one for 25. It found one for 1 of the 2 that had none.", "In 14 random cases with no spin in the narrower cells, VASP's r²SCAN+rVV10 gave the saddles' heights over their two ends within 0.008 eV of this program's on average (1.0% of their mean size), and 0.04 eV at worst."], "search": "The learned potential PET-MAD relaxed 64 starts, and then 32 changes to the lowest. Some were set aside, as it bonded to a spectator (15 starts); it broke up (2 starts). Another learned potential relaxed the lowest again. DFT relaxed 5 of the proposed structures.", "reaction": "CH4(g) + H2O(g) → HCO* + 2.5 H2(g)", "its_energy_eV": {"covered": {"rev-vdW-DF2": 1.37, "r²SCAN+rVV10": 1.32, "optB88-vdW": 1.57, "RPBE": 2.75, "range": "1.43 eV, 82% of their mean size (0.25 eV without RPBE)", "signs": "agree"}, "clean": {"rev-vdW-DF2": 0.64, "r²SCAN+rVV10": 0.65, "optB88-vdW": 0.71, "RPBE": 1.53}}, "rise_from_the_clean_face_eV": {"rev-vdW-DF2": 0.74, "r²SCAN+rVV10": 0.67, "optB88-vdW": 0.86, "RPBE": 1.22, "range": "0.55 eV, 63% of their mean size (0.19 eV without RPBE)", "signs": "agree"}, "in_rev-vdW-DF2": {"bonded": "C to 3 Ru; H to 1 Ru; O to 2 Ru", "bonded_on_the_clean_face": "C to 3 Ru; H to 1 Ru; O to 2 Ru", "bonds_to_the_slab_Å": {"C1–Ru(s)": [2.08, 2.09, 2.28], "H2–Ru(s)": [1.89], "O3–Ru(s)": [2.16, 2.17]}, "own_bonds_Å": {"C1–H2": 1.19, "C1–O3": 1.35}, "bader_charge_e": -0.73, "bader_charges_e": {"C1": 0.22, "H2": 0.01, "O3": -0.97}, "work_function_eV": {"the_layer_alone": 6.73, "with_it": 6.63}, "wavenumbers_cm-1": "265 287 358 393 494 644 1014 1383 2064", "to_the_nearest_spectators_Å": ["H2–C(l) 2.85", "O3–C(l) 3.07", "O3–C(l) 3.08"], "structure_Å": "C1 0.00 0.00 -0.01; H2 -0.98 -0.09 0.67; O3 1.02 0.11 0.87; Ru(s) -0.03 1.38 -1.58; Ru(s) 0.26 -1.35 -1.57; Ru(s) -2.11 -0.22 -0.84; Ru(s) 2.15 1.66 -0.14; Ru(s) 2.48 -1.12 -0.14; C(l) -3.68 -0.44 1.48; C(l) 2.47 -2.54 1.45; C(l) 1.81 3.03 1.45"}, "run_times": ["a search for a fragment's layers with the learned potential PET-MAD (136 atoms): 5,752 s on 16 vCPUs (AMD EPYC).", "anneals by molecular dynamics, and relaxations with a learned potential, and not DFT (104 atoms): 30 s on one shared H100.", "relaxations with a learned potential, and not DFT, 2 runs (104 to 107 atoms): 3 to 5 s each on one shared H100.", "rev-vdW-DF2 relaxation of a slab in our DFT code, 10 runs (104 to 107 atoms): 183 to 677 s each on 16 vCPUs (AMD EPYC, Intel Xeon).", "rev-vdW-DF2 single point on a slab in our DFT code, with a search for lower electronic states, 5 runs (104 to 107 atoms): 49 to 602 s each on 16 vCPUs (AMD EPYC, Intel Xeon).", "a search for a fragment's poses with the learned potential PET-MAD (83 atoms): 184 s on 16 vCPUs (AMD EPYC).", "a search for a fragment's poses among spectators with the learned potential PET-MAD (107 atoms): 732 s on 16 vCPUs (Intel Xeon).", "r²SCAN+rVV10 single point on a slab in our DFT code, with a search for lower electronic states, 2 runs (104 to 107 atoms): 212 to 308 s each on 16 vCPUs (AMD EPYC, Intel Xeon).", "optB88-vdW single point on a slab in our DFT code, with a search for lower electronic states, 2 runs (104 to 107 atoms): 80 to 87 s each on 16 vCPUs (AMD EPYC, Intel Xeon).", "RPBE single point on a slab in our DFT code, with a search for lower electronic states, 2 runs (104 to 107 atoms): 48 to 60 s each on 16 vCPUs (AMD EPYC).", "rev-vdW-DF2 force constants of an adsorbate by finite differences in our DFT code (107 atoms): 362 s on 16 vCPUs (Intel Xeon)."]}